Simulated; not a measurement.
{"material": "amorphous SiO₂/largely crystalline HfO₂ with an oxide layer of 75% Al and 25% Y", "family": "dipole layers between amorphous silica and largely crystalline hafnia", "design": {"dopant": "Al", "codopant": "Y", "share": 25}, "added_cations_1e14_per_cm2": {"Al": 5.44, "Y": 1.81}, "method": "Learned potentials made this structure. NEP89 quenched the two films, and PET-MAD relaxed them, and then, with every mass set to 25 u, melted the middle of the stack at 5000 K, held it at 3200 K for 4.5 ps, cooled it to 1400 K in 9 ps and then to 100 K, and relaxed it. r²SCAN at 500 eV (PAW, Γ point, dipole correction) then relaxed it for up to 12 steps, towards 0.12 eV/Å. Atoms tagged 0 stayed where the potentials put them, and those tagged 2 moved as one body. The undoped stacks' and crystalline oxides' values were calculated beforehand in the DFT code, with the same PAW files. A threshold shift is the vacuum step of a blank, which is the same stack with a layer of HfO₂, less this stack's.", "check_against_measurements": "This method missed its check: for six elements, differences between mean shifts were 0.32 V off, where 0.25 was allowed and predicting no change gives 0.44. That supports a large change's direction, and not its size. The other quantities are unchecked. Measured with Al alone, in other stacks: +40 mV for each 10¹⁴/cm² (Suarez-Segovia et al., IEEE Electron Device Letters), and +0.12 V for 0.56 nm of its oxide (Zheng et al., IEEE Transactions on Electron Devices, 2022). Measured with Y alone, in other stacks: −0.14 V for 0.1 nm of its oxide, and −0.22 V for 0.7 nm (Zheng et al., IEEE Transactions on Electron Devices, 2022).", "limits": "There is no silicon channel, gate metal or fixed charge, and the layer was put at the interface by hand. The potentials have no explicit long-range electrostatics. PET-MAD's energies favour large dipoles more than r²SCAN's do, so it probably exaggerates differences between layers. The slab's free faces can set its gap. The melt's height is fixed by an assumed volume for each oxide, which the added thickness mostly repeats.", "note": "This is one small glass. Its step scatters from glass to glass by 0.6 to 1.2 V, depending on the layer, so only the mean of many is a prediction. A state's shares are as the DFT code divides it among the atoms, and another division would give other shares.", "zero_of_the_shifts": "The blank only adds HfO₂ to HfO₂, which should shift nothing, yet its vacuum step lies 0.26 ± 0.05 V from that of the stack with no layer, for an unknown cause. So the zero of these shifts is unsure by about that much, and those from the blank were mostly more negative than the measured ones. This layer's mean shift is negative from the blank and positive from the stack with no layer, so the calculation doesn't show which way it moves a threshold.", "threshold_shift_of_all_cells_V": {"mean": -0.074, "standard_error": 0.081, "cells": 128, "mean_from_the_stack_with_no_layer": 0.19}, "r2SCAN": {"vacuum_step_hafnia_less_silica_eV": -2.406, "slab_gap_eV": 3.601, "highest_filled_state_shares": {"O": 0.95, "Si": 0.01, "Hf": 0.0, "Y": 0.0, "Al": 0.04}, "lowest_empty_state_shares": {"O": 0.39, "Si": 0.0, "Hf": 0.6, "Y": 0.0, "Al": 0.01}, "threshold_shift_V": 0.905, "largest_force_left_eV_per_angstrom": 0.062, "dopants": {"Al": {"effective_coordination_number": 4.01, "oxygen_bond_angstrom": 1.782, "share_of_its_oxygens_on_Si": 0.52, "share_of_its_oxygens_on_Hf": 0.61}, "Y": {"effective_coordination_number": 5.79, "oxygen_bond_angstrom": 2.274, "share_of_its_oxygens_on_Si": 0.43, "share_of_its_oxygens_on_Hf": 0.79}}, "Si_O_Si_bridges": 38, "oxygens_on_one_Si": 20, "O_O_bonds": 0}, "structure_from_the_learned_potentials": {"cell_angstrom": [10.5, 10.5, 29.0], "elements": "O Si O O O O Si O O O Si O O O Si O O Si O Si O Si O O O Si O Si Si O Si Si O O O O Si O O O O O Si O O O O O Si Si Si Si O O O O O O O O Si O O Si Si Si O O Si O Si O O Hf O Hf Hf Hf Hf O Hf O Hf Hf O O Hf O Hf O Hf O Hf O O Hf O O O Hf O Hf O O O O O O O O O O Hf O O O O O O O O O O O Hf Hf Hf O Hf O O Hf O O O O Hf O Hf O Hf O O O O O O O O O Y Al Al Al Y Al O O Al O O Al O O", "tags": "01010000100110100100010101110100001000111101111011010101101111101001001111221122122112121211222211111221222112212122211112221221111212111222212111111111111111111111", "positions_angstrom": [[2.121, 7.28, 5.375], [6.634, 8.717, 10.066], [10.264, 1.556, 8.11], [9.86, 4.973, 14.385], [2.691, 8.242, 7.864], [8.355, 8.876, 6.93], [4.831, 10.38, 6.259], [0.05, 10.174, 6.149], [4.147, 2.167, 19.752], [6.27, 8.581, 8.497], [0.687, 0.964, 6.886], [5.423, 9.533, 10.822], [1.125, 2.638, 10.324], [10.127, 7.461, 5.746], [9.1, 5.133, 12.969], [0.096, 8.623, 8.162], [5.405, 4.219, 6.525], [5.399, 6.093, 10.251], [1.073, 3.748, 7.715], [0.381, 2.865, 8.869], [3.674, 9.359, 5.68], [5.909, 4.651, 12.781], [3.021, 3.514, 5.852], [8.929, 9.47, 12.938], [0.8, 4.905, 5.391], [2.688, 7.475, 11.155], [2.397, 6.677, 12.482], [3.404, 0.61, 14.299], [0.868, 6.426, 5.959], [4.367, 5.256, 16.218], [1.425, 3.586, 6.14], [3.498, 0.993, 8.481], [4.831, 1.484, 5.785], [4.603, 10.494, 7.851], [9.348, 6.715, 12.553], [6.742, 6.724, 6.768], [9.913, 8.779, 6.7], [4.023, 2.496, 8.083], [3.502, 0.744, 10.095], [9.85, 3.989, 12.1], [7.18, 2.992, 16.052], [5.599, 3.158, 13.295], [6.857, 8.356, 7.012], [4.021, 6.9, 10.457], [1.482, 7.373, 10.048], [9.475, 3.307, 9.651], [5.629, 4.801, 11.182], [1.055, 6.288, 7.577], [0.717, 5.006, 15.214], [7.097, 7.099, 15.652], [1.317, 7.613, 8.467], [9.317, 7.985, 13.557], [0.813, 2.128, 5.736], [2.912, 9.083, 11.486], [2.126, 0.716, 7.629], [3.051, 2.138, 14.616], [4.311, 0.533, 12.776], [6.137, 9.443, 6.016], [4.72, 2.893, 16.961], [7.512, 4.931, 13.041], [4.035, 10.199, 11.233], [9.806, 1.287, 11.739], [6.595, 7.159, 10.566], [5.452, 5.758, 7.138], [7.779, 1.658, 15.482], [3.242, 7.932, 6.347], [4.287, 6.706, 6.531], [8.027, 9.439, 10.337], [4.372, 2.923, 6.54], [5.309, 5.519, 8.745], [10.103, 2.771, 11.084], [8.417, 7.633, 14.866], [2.124, 10.178, 14.205], [6.107, 9.756, 15.815], [2.539, 3.425, 21.604], [4.29, 4.839, 22.09], [2.67, 8.527, 19.411], [9.7, 3.291, 19.503], [4.289, 10.086, 22.103], [6.044, 5.951, 21.809], [7.893, 5.882, 18.203], [9.538, 3.421, 21.608], [0.789, 4.836, 22.09], [0.88, 0.719, 18.112], [2.354, 2.121, 17.633], [2.539, 0.699, 21.807], [9.572, 8.382, 19.584], [4.288, 8.712, 23.575], [1.565, 8.342, 15.726], [7.785, 3.463, 23.562], [6.036, 8.486, 19.334], [2.229, 4.936, 14.536], [9.54, 2.17, 23.192], [2.538, 8.673, 21.62], [4.286, 3.467, 23.561], [0.79, 10.084, 22.103], [0.698, 6.407, 16.077], [7.042, 7.633, 17.238], [0.919, 2.156, 19.705], [0.733, 5.988, 18.206], [2.324, 7.428, 17.615], [7.791, 4.837, 22.093], [0.789, 6.271, 23.621], [7.926, 9.82, 19.584], [4.29, 1.028, 23.62], [6.036, 3.426, 21.606], [6.037, 8.674, 21.62], [0.776, 4.656, 19.923], [7.837, 4.34, 19.942], [0.79, 1.026, 23.622], [0.792, 3.465, 23.56], [0.511, 10.157, 16.414], [2.54, 7.418, 23.199], [2.564, 4.879, 17.996], [7.795, 6.27, 23.623], [9.539, 0.694, 21.812], [6.041, 0.699, 21.809], [9.588, 7.252, 17.968], [0.893, 3.763, 16.22], [7.166, 5.53, 15.938], [0.531, 9.868, 19.726], [9.541, 5.949, 21.805], [9.538, 8.67, 21.618], [4.289, 6.272, 23.619], [5.831, 3.447, 19.555], [7.788, 10.084, 22.105], [6.04, 2.174, 23.19], [7.057, 1.109, 11.782], [2.576, 3.377, 19.487], [6.563, 1.741, 18.856], [2.576, 10.036, 18.156], [2.54, 2.175, 23.189], [4.381, 9.633, 20.015], [2.538, 5.951, 21.805], [4.322, 0.054, 15.548], [5.733, 9.754, 17.778], [2.956, 3.522, 16.081], [7.79, 1.025, 23.625], [9.541, 7.417, 23.199], [0.79, 8.712, 23.575], [6.041, 7.42, 23.201], [0.906, 7.329, 19.751], [7.785, 8.711, 23.576], [4.449, 7.281, 18.869], [9.555, 4.7, 18.039], [7.678, 7.212, 19.745], [9.37, 1.554, 18.435], [4.218, 4.657, 20.041], [9.193, 1.697, 14.786], [5.951, 8.011, 14.96], [4.339, 0.944, 18.035], [3.753, 6.195, 17.596], [5.977, 1.525, 12.977], [8.408, 0.1, 11.569], [0.014, 0.25, 14.066], [3.337, 6.238, 13.894], [6.16, 4.834, 18.119], [6.647, 0.831, 14.511], [5.927, 4.208, 16.43], [4.947, 5.684, 13.536], [7.742, 0.385, 16.617], [7.832, 0.688, 18.387], [3.142, 7.609, 14.982], [0.255, 8.396, 14.19]]}, "structure_after_r2SCAN": {"cell_angstrom": [10.5, 10.5, 29.0], "elements": "O Si O O O O Si O O O Si O O O Si O O Si O Si O Si O O O Si O Si Si O Si Si O O O O Si O O O O O Si O O O O O Si Si Si Si O O O O O O O O Si O O Si Si Si O O Si O Si O O Hf O Hf Hf Hf Hf O Hf O Hf Hf O O Hf O Hf O Hf O Hf O O Hf O O O Hf O Hf O O O O O O O O O O Hf O O O O O O O O O O O Hf Hf Hf O Hf O O Hf O O O O Hf O Hf O Hf O O O O O O O O O Y Al Al Al Y Al O O Al O O Al O O", "tags": "01010000100110100100010101110100001000111101111011010101101111101001001111221122122112121211222211111221222112212122211112221221111212111222212111111111111111111111", "positions_angstrom": [[2.121, 7.28, 5.375], [6.594, 8.737, 10.068], [10.264, 1.556, 8.11], [9.723, 5.079, 14.303], [2.691, 8.242, 7.864], [8.355, 8.876, 6.93], [4.831, 10.38, 6.259], [0.05, 10.174, 6.149], [3.988, 2.29, 19.626], [6.27, 8.581, 8.497], [0.687, 0.964, 6.886], [5.38, 9.549, 10.836], [1.065, 2.694, 10.36], [10.127, 7.461, 5.746], [8.96, 5.244, 12.893], [0.096, 8.623, 8.162], [5.405, 4.219, 6.525], [5.346, 6.13, 10.231], [1.073, 3.748, 7.715], [0.381, 2.865, 8.869], [3.674, 9.359, 5.68], [5.786, 4.72, 12.75], [3.021, 3.514, 5.852], [8.755, 9.619, 12.92], [0.8, 4.905, 5.391], [2.647, 7.508, 11.134], [2.343, 6.736, 12.47], [3.273, 0.708, 14.212], [0.868, 6.426, 5.959], [4.218, 5.37, 16.08], [1.425, 3.586, 6.14], [3.498, 0.993, 8.481], [4.831, 1.484, 5.785], [4.603, 10.494, 7.851], [9.146, 6.843, 12.51], [6.742, 6.724, 6.768], [9.913, 8.779, 6.7], [4.023, 2.496, 8.083], [3.475, 0.78, 10.092], [9.741, 4.14, 12.001], [7.045, 3.118, 15.94], [5.418, 3.242, 13.273], [6.857, 8.356, 7.012], [3.97, 6.94, 10.418], [1.437, 7.386, 10.05], [9.443, 3.344, 9.577], [5.516, 4.829, 11.159], [1.055, 6.288, 7.577], [0.581, 5.114, 15.123], [6.943, 7.241, 15.588], [1.317, 7.613, 8.467], [9.15, 8.123, 13.504], [0.813, 2.128, 5.736], [2.859, 9.118, 11.459], [2.126, 0.716, 7.629], [2.848, 2.223, 14.499], [4.219, 0.599, 12.732], [6.137, 9.443, 6.016], [4.577, 3.009, 16.834], [7.392, 4.957, 12.995], [3.988, 10.22, 11.211], [9.679, 1.407, 11.718], [6.54, 7.186, 10.591], [5.452, 5.758, 7.138], [7.673, 1.798, 15.366], [3.242, 7.932, 6.347], [4.287, 6.706, 6.531], [7.965, 9.498, 10.341], [4.372, 2.923, 6.54], [5.309, 5.519, 8.745], [10.017, 2.879, 11.042], [8.276, 7.796, 14.839], [2.012, 10.243, 14.141], [5.995, 9.909, 15.682], [2.384, 3.542, 21.463], [4.134, 4.956, 21.949], [2.514, 8.66, 19.274], [9.545, 3.403, 19.37], [4.134, 10.203, 21.962], [5.888, 6.068, 21.669], [7.74, 5.978, 18.103], [9.383, 3.538, 21.467], [0.634, 4.954, 21.949], [0.737, 0.844, 17.99], [2.212, 2.242, 17.515], [2.384, 0.816, 21.666], [9.416, 8.49, 19.451], [4.133, 8.83, 23.434], [1.426, 8.48, 15.61], [7.63, 3.581, 23.422], [5.898, 8.598, 19.166], [2.098, 5.029, 14.461], [9.385, 2.288, 23.051], [2.383, 8.79, 21.479], [4.13, 3.584, 23.42], [0.635, 10.202, 21.962], [0.562, 6.527, 15.958], [6.87, 7.749, 17.181], [0.768, 2.281, 19.576], [0.572, 6.106, 18.078], [2.144, 7.561, 17.514], [7.636, 4.954, 21.952], [0.634, 6.388, 23.48], [7.781, 9.937, 19.436], [4.134, 1.145, 23.479], [5.881, 3.544, 21.465], [5.882, 8.791, 21.479], [0.62, 4.773, 19.788], [7.685, 4.464, 19.816], [0.635, 1.144, 23.481], [0.637, 3.582, 23.42], [0.352, 10.279, 16.304], [2.384, 7.535, 23.058], [2.424, 5.016, 17.866], [7.64, 6.388, 23.483], [9.384, 0.811, 21.671], [5.886, 0.816, 21.669], [9.425, 7.355, 17.839], [0.743, 3.882, 16.143], [7.024, 5.67, 15.854], [0.396, 9.984, 19.597], [9.385, 6.066, 21.665], [9.382, 8.788, 21.478], [4.134, 6.389, 23.478], [5.67, 3.557, 19.419], [7.633, 10.202, 21.964], [5.884, 2.292, 23.05], [6.927, 1.253, 11.667], [2.424, 3.5, 19.345], [6.412, 1.853, 18.739], [2.428, 10.162, 18.02], [2.385, 2.292, 23.048], [4.234, 9.747, 19.866], [2.383, 6.068, 21.664], [4.211, 0.21, 15.462], [5.635, 9.907, 17.64], [2.809, 3.62, 15.966], [7.634, 1.143, 23.484], [9.386, 7.534, 23.058], [0.634, 8.829, 23.434], [5.886, 7.537, 23.06], [0.738, 7.443, 19.632], [7.629, 8.828, 23.436], [4.302, 7.415, 18.69], [9.399, 4.803, 17.916], [7.543, 7.328, 19.64], [9.217, 1.665, 18.322], [4.066, 4.778, 19.903], [9.098, 1.843, 14.694], [5.802, 8.146, 14.88], [4.196, 1.053, 17.913], [3.576, 6.347, 17.421], [5.852, 1.644, 12.874], [8.275, 0.228, 11.516], [-0.104, 0.387, 13.95], [3.266, 6.321, 13.889], [6.012, 4.932, 17.993], [6.559, 0.963, 14.387], [5.781, 4.326, 16.302], [4.878, 5.792, 13.508], [7.635, 0.52, 16.488], [7.677, 0.806, 18.253], [3.024, 7.692, 14.967], [0.115, 8.513, 14.084]]}, "run_times": ["melt and quench of 2 cells with the learned potential PET-MAD, 64 runs (164 atoms): 2,008 to 5,995 s each on 4 vCPUs (AMD EPYC, Intel Xeon).", "r²SCAN relaxation, 128 runs (164 atoms): 88 to 833 s each on 16 vCPUs (AMD EPYC, Intel Xeon).", "HSE06 single point, 4 runs (164 atoms): 411 to 614 s each on 16 vCPUs (AMD EPYC)."]}